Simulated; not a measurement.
{"formula": "NaBa4Bi3O12", "space_group": "Im-3m", "property": "Seebeck coefficient against doping and temperature", "of": {"carriers": "electrons"}, "method": {"name": "Boltzmann equation at a constant relaxation time, on HSE06's bands with spin–orbit coupling, as our own script fitted them to its levels and r²SCAN's", "program": "The DFT code and BoltzTraP2 26.3.1", "known_error": "In our only tests with gaps over 1 eV in r²SCAN, on three oxides and TiCoSb, whose gaps reach 2.2 eV, it fell short of all 14 measured coefficients, typically by a third."}, "notes": ["BoltzTraP2 interpolated the bands from 82 k-points that symmetry leaves distinct, and misses further points near the edges by about 4 meV.", "Each mass is that of one parabolic band with as many electrons and the same conductivity or Seebeck coefficient.", "While one sign of carrier conducts, the coefficient depends on how the relaxation time changes with energy, and not on its length. The second set of values has scattering in proportion to the density of states, which in doped crystals missed measurements by more, nearly always falling short, and sometimes had the wrong sign.", "The highest power factor is sought among the dopings of 10¹⁷ to 10²¹ per cm³ that give the coefficient the carriers' own sign, and leave the Fermi level within 0.5 eV of the gap.", "Doping only moves the Fermi level in the static crystal's bands, which is crude at 10²¹ per cm³. Phonon drag and polarons are left out, and whether the crystal can be so doped or so heated isn't calculated.", "The remaining notes are on the crystal's structure and ground state.", "The gap in r²SCAN is typically 20 to 30% too narrow, by our tests."], "caution": "Some of these results are doubtful; see the notes after them.", "structure": {"cell": {"a": 8.559}, "sites": [["Na", "2a", 0, 0, 0], ["Ba", "8c", 0.25, 0.25, 0.25], ["Bi", "6b", 0, 0.5, 0.5], ["O", "12d", 0.25, 0, 0.5], ["O", "12e", 0.2663, 0, 0]], "relaxed_in": "r²SCAN", "starting_structure": "a calculated one from the Materials Project"}, "values": {"net_doping_per_cm3": [1e+18, 1e+19, 1e+20, 1e+21], "seebeck_coefficient_microvolt_per_K": {"300 K": [-353, -168, -48, null], "600 K": [-444, -250, -92, null], "900 K": [-498, -303, -130, null]}, "seebeck_coefficient_with_scattering_by_density_of_states_microvolt_per_K": {"300 K": [-302, -127, -27, null], "600 K": [-392, -202, -56, null], "900 K": [-444, -250, -84, null]}, "conductivity_over_relaxation_time_1e18_per_ohm_m_s": {"300 K": [0.082, 0.81, 7.3, null], "600 K": [0.078, 0.78, 7.1, null], "900 K": [0.075, 0.74, 6.9, null]}, "fermi_level_above_the_conduction_band_bottom_eV": {"300 K": [-0.04, 0.04, 0.22, null], "600 K": [-0.14, -0.01, 0.21, null], "900 K": [-0.25, -0.07, 0.19, null]}, "conductivity_mass_in_electron_masses": {"300 K": [0.34, 0.35, 0.39, null], "600 K": [0.36, 0.36, 0.39, null], "900 K": [0.38, 0.38, 0.41, null]}, "seebeck_mass_in_electron_masses": {"300 K": [0.33, 0.34, 0.35, null], "600 K": [0.34, 0.34, 0.35, null], "900 K": [0.35, 0.35, 0.36, null]}, "highest_power_factor_over_relaxation_time_1e10_W_per_m_K2_s": {"300 K": 2.4, "600 K": 6.5, "900 K": 12}, "doping_at_that_power_factor_per_cm3": {"300 K": 2e+19, "600 K": 5e+19, "900 K": 9e+19}, "seebeck_coefficient_at_that_power_factor_microvolt_per_K": {"300 K": -134, "600 K": -134, "900 K": -137}, "gap_of_these_bands_eV": 2.13}, "ground_state": {"method": "r²SCAN", "program": "dft", "energy_above_hull_meV_per_atom": 0, "magnetic_order": "none"}, "notes_on_the_results": {"notes": ["The bands are r²SCAN's, corrected by a fit to HSE06's own levels at 58 k-points. Near the edges the fit misses a point that is left out of it by about 29 meV, on average.", "The bands have a gap of 2.13 eV, against a gap of 1.15 eV in r²SCAN with spin–orbit coupling.", "Within 0.3 eV of their bottom, the conduction bands have minima at Γ (one valley). Near the valence band's top the fit misses one of HSE06's own levels by 71 meV.", "A null Seebeck coefficient at one doping is where the Fermi level would lie over 0.5 eV beyond the gap, which wasn't calculated."]}, "run_times": {"this_property": ["r²SCAN+SOC single point with band energies, 6 runs (20 atoms, 3×3×3 k-mesh): from 8 s (bands at 8 k-points) to 30 s (bands at 57 k-points) on 16 vCPUs (AMD EPYC), summing to 92 s.", "Gaussian-process model of a hybrid's correction to the bands, 5 runs: 1 to 3 s each on 4 vCPUs (AMD EPYC), summing to 10 s.", "HSE06+SOC single point with band energies, 9 runs (20 atoms, 3×3×3 k-mesh, bands at 6 k-points, light settings): 56 to 76 s each on 32 vCPUs (AMD EPYC), summing to 9.8 min.", "BoltzTraP2, band interpolation and Boltzmann transport (20 atoms, 19 bands, 82 irreducible k-points): 5 s on 4 vCPUs (AMD EPYC).", "BoltzTraP2, band interpolation and search for valleys (20 atoms, 19 bands, 82 irreducible k-points): 2 s on 4 vCPUs (AMD EPYC).", "Together these used 5.7 vCPU-hours."]}}